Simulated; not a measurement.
{"formula": "CdSc2S4", "space_group": "Fd-3m", "property": "the gap and the moments in HISS, a hybrid with two range separations", "method": {"name": "a middle-range hybrid, starting from the crystal as relaxed in r²SCAN", "program": "dft", "run_in": "HISS", "in_general": "HISS has exact exchange only at middle range (Lucero et al., 2012). Spin–orbit coupling and zero-point motion are left out. Allowing for those, in our tests it usually beat HSE06 in main-group semiconductors above 1.5 eV (tetrahedral ones mostly within 0.3), copper and silver halides, and wide-gap ionic crystals, though there it stays too narrow. Narrower gaps were too wide, and transition-metal oxides' by up to 3 eV. The DFT code gives the levels and the moments, and our own scripts find the band edges among them.", "caveats": ["The authors of HISS fitted its three parameters partly to the band gaps of a small set of solids, and this crystal may have been among them."]}, "notes": ["The DFT code calculated the crystal as relaxed in r²SCAN, with no atom moved, in HISS, which has exact exchange only at middle range, on PBE: at most 36%, where two electrons are 0.8 Å apart, and none where they meet or are far apart."], "structure": {"origin_choice": 2, "cell": {"a": 10.774}, "sites": [["Cd", "8a", 0.125, 0.125, 0.125], ["Sc", "16d", 0.5, 0.5, 0.5], ["S", "32e", 0.2603, 0.2603, 0.2603]], "relaxed_in": "r²SCAN", "starting_structure": "a calculated one from the Materials Project"}, "values": {"band_gap_by_HISS_in_eV": 2.5, "excess_of_the_least_direct_gap_over_the_band_gap_by_HISS_in_eV": 0}, "notes_on_the_results": {"notes": ["Band gap (HISS): 2.50 eV, direct, at Γ. r²SCAN's own gap is 1.36 eV, and direct."]}, "run_times": {"this_calculation": ["HISS single point (14 atoms, 4×4×4 k-mesh): 46 s on 16 vCPUs (Intel Xeon)."]}}